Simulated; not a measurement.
{"formula": "Gd2W3O12", "space_group": "Pba2", "property": "Bader charges", "method": {"name": "r²SCAN, with Bader's analysis of the density", "program": "our DFT code", "known_error": "In our tests on over 100 crystals, our DFT code's and VASP's mean charges of an element differed by 0.01 e in the median, and by about 0.3 e at most, in perchlorates, where our DFT code's match a calculation with all the electrons."}, "notes": ["Sites are numbered by element in the order of the structure's list, and are given only where an element's atoms differ by 0.05 e or more.", "A Bader charge is not an oxidation state: in a salt it's usually smaller, and in an alloy it also counts how the atoms share the space.", "Our own script averages the atoms' charges, and gives any maximum of the density on a bond between two like atoms of a non-metal or metalloid to those atoms.", "The values leave out spin–orbit coupling.", "The remaining notes are on the crystal's structure and ground state.", "In a wide-gap oxide of Ti, V, Nb, Ta, Mo or W, the gap in r²SCAN is typically 0 to 15% below the measured edge of absorption, by our tests.", "r²SCAN can choose the wrong magnetic order, or give one to a crystal that really has none."], "caution": "The crystal's structure or ground state is in some doubt; see the notes after the results.", "values": {"mean_charges_e": {"Gd": 2.31, "W": 2.98, "O": -1.13}, "charges_of_unlike_sites_e": {"O1": -1.18, "O2": -1.12, "O3": -1.12, "O4": -1.11, "O5": -1.12, "O6": -1.18, "O7": -1.12, "O8": -1.12, "O9": -1.11, "O10": -1.12, "O11": -1.12, "O12": -1.11}, "mean_basin_volumes_Å3": {"Gd": 14.8, "W": 12.0, "O": 17.8}}, "structure": {"cell": {"a": 10.452, "b": 10.487, "c": 10.722}, "sites": [["Gd", "4c", 0.0067, 0.1888, 0], ["Gd", "4c", 0.189, 0.5043, 0.4751], ["W", "4c", 0.0027, 0.7932, 0.3807], ["W", "4c", 0.2055, 0.5115, 0.0937], ["W", "4c", 0.2427, 0.7565, 0.7371], ["O", "4c", 0.0065, 0.3716, 0.4279], ["O", "4c", 0.0213, 0.195, 0.2179], ["O", "4c", 0.1147, 0.3858, 0.0283], ["O", "4c", 0.1239, 0.8292, 0.831], ["O", "4c", 0.118, 0.1178, 0.4571], ["O", "4c", 0.1289, 0.9944, 0.0488], ["O", "4c", 0.1441, 0.1809, 0.8358], ["O", "4c", 0.1551, 0.6632, 0.0411], ["O", "4c", 0.1578, 0.8475, 0.4198], ["O", "4c", 0.1695, 0.6429, 0.6377], ["O", "4c", 0.1822, 0.3741, 0.6434], ["O", "4c", 0.1921, 0.5105, 0.2578]], "relaxed_in": "r²SCAN", "starting_structure": "a calculated one from the Alexandria database"}, "ground_state": {"method": "r²SCAN", "program": "our DFT code", "energy_above_hull_meV_per_atom": 23, "magnetic_order": "antiferromagnetic", "kind_of_order_is_decided_in_this_method": false}, "notes_on_the_results": {"notes": ["The basins leave out 5% of the cell, where the density is under 0.001 electrons per bohr³.", "The remaining notes are on the crystal's structure and ground state.", "The crystal lies 23 meV per atom above another structure of this formula, one from the Materials Project in space group C2/c.", "The magnetic order is undecided, since the lowest states are too close to rank with confidence."]}, "run_times": {"this_property": ["Our DFT code, r²SCAN single point with Bader charges (68 atoms, 36 k-points, spin-polarised): 11 min on 16 vCPUs (AMD EPYC)."]}}